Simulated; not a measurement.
{"formula": "Sr4As3", "space_group": "Pbam", "property": "refractive index and optical absorption", "method": {"name": "r²SCAN+rVV10 by independent particles, moved to HSE06's gap, without excitons, local fields, phonons or spin–orbit coupling", "program": "our DFT code", "known_error": "In our tests on 54 crystals with direct gaps over 1.2 eV, it missed the refractive index measured below the gap by 3% on average, while Abbe numbers were about a quarter too high, and absorption near the edge was often only half the measured."}, "notes": ["The onsets share the error of HSE06's gap. In our tests on 150 semiconductors to which it gave 1 to 4 eV, HSE06 missed the measured gap by 0.3 eV on average, and was up to about 1 eV too narrow in ionic ones.", "Coordinates of k are in the reciprocal axes of the conventional cell."], "caution": "Some of these results are doubtful; see the notes after them.", "values": {"refractive_index_at_long_wavelengths": 2.79, "electronic_permittivity": 7.76, "refractive_index_at_589_nm": 3.31, "refractive_index_at_589_nm_by_polarisation": {"along a": 3.29, "along b": 3.31, "along c": 3.34}, "birefringence_at_long_wavelengths": 0.089, "birefringence_at_589_nm": 0.051, "abbe_number": null, "onset_of_direct_absorption_at_1_per_μm_eV": 1.9, "onset_above_band_gap_eV": 0.71, "onset_of_direct_absorption_at_10_per_μm_eV": 2.51, "direct_absorption_at_589_nm_per_μm": 1.7, "efficiency_of_an_ideal_solar_cell_0.5_μm_thick_by_direct_absorption_percent": 17.6}, "structure": {"cell": {"a": 12.158, "b": 12.76, "c": 10.953}, "sites": [["Sr", "4e", 0, 0, 0.1843], ["Sr", "4g", 0.1024, 0.2933, 0], ["Sr", "4g", 0.226, 0.5779, 0], ["Sr", "4h", 0.1241, 0.1339, 0.5], ["Sr", "8i", 0.0951, 0.7357, 0.2757], ["Sr", "8i", 0.1745, 0.4333, 0.3221], ["As", "4f", 0, 0.5, 0.1162], ["As", "4g", 0.1391, 0.8578, 0], ["As", "4h", 0.0375, 0.592, 0.5], ["As", "4h", 0.1358, 0.8863, 0.5], ["As", "8i", 0.1628, 0.1772, 0.2341]], "relaxed_in": "r²SCAN+rVV10", "starting_structure": "a measured one from the Crystallography Open Database"}, "ground_state": {"method": "r²SCAN+rVV10", "program": "our DFT code", "energy_above_hull_meV_per_atom": 0, "magnetic_order": "none"}, "notes_on_the_results": {"notes": ["Every transition is moved up by 0.38 eV, which makes the least direct gap 1.37 eV, as in HSE06. The band gap in HSE06 is 1.19 eV, and without phonons nothing is absorbed between the two.", "The transition across r²SCAN+rVV10's least direct gap, at the zone-boundary point k = (0, 0, 0.5), is forbidden or nearly so: its Kane energy 2|p|²/m is under 0.01 eV. The first transition at that point whose mean Kane energy is 1 eV or more lies 1.38 eV higher.", "Direct absorption that is under 1 per μm, but can still matter in a thick piece, begins at the least direct gap of 1.37 eV.", "Some polarisation reaches 1 per μm at 1.66 eV, and at 2.16 eV all of them do, a spread of 0.50 eV. By axis, it is first reached at 1.97 eV along a, 2.16 eV along b and 1.66 eV along c. In between, the strongest absorption falls back to 0.98 per μm, at 1.78 eV.", "Up to 8 eV, the mean ε₂, smoothed by 0.1 eV, has a peak of 13 at 3.7 eV.", "Light of 589 nm lies above the direct gap, so the index there is the real part of a complex one, which we haven't tested and which can change fast with the wavelength. The mean index rises by 0.5901 from 656 to 486 nm, for an Abbe number of 3.9, which doesn't count, since the crystal absorbs at or near those wavelengths.", "Sunlight (AM1.5G) offers 40.5 mA/cm² above the band gap of 1.19 eV, of which a film 500 nm thick on a mirror, with no reflection at its front, absorbs 21.8 by direct transitions. With only the radiative loss of a perfect absorber with that gap, a film's efficiency would be 17.6%.", "The remaining notes are on the crystal's structure and ground state.", "An estimate puts this formula's other structure higher. It rests on a stored DFT result in ABINIT's r²SCAN, shifted by a fit to the scale of our DFT code's r²SCAN+rVV10. Only the shift depends on a structure that a learned potential relaxed.", "At its size, the gap in r²SCAN+rVV10 is typically 20 to 40% too narrow, by our tests, and can be under half the real one."]}, "run_times": {"this_property": ["Our DFT code, HSE06 single point with band energies (56 atoms, 2 k-points, bands at 6 k-points): 3.3 min on 32 vCPUs (Intel Xeon).", "Our DFT code, r²SCAN+rVV10 single point with independent-particle optics (56 atoms, 24 k-points, 455 empty bands, k·p interpolation between the k-points): 37 min on 32 vCPUs (AMD EPYC).", "Our DFT code, r²SCAN+rVV10 single point with independent-particle optics (56 atoms, 24 k-points, 1 k-point for the optics, 247 empty bands): 13 s on one H100 GPU.", "Together these used 21 vCPU-hours and 13 s of an H100."]}}